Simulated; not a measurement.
{"formula": "Ni4IrCu3", "space_group": "P2/c", "property": "orbital make-up of the electronic states", "method": {"name": "r²SCAN, with Löwdin's projections of the states", "program": "our DFT code", "known_error": "In our tests on 61 crystals, our DFT code and VASP agreed within 0.05 eV on a centre and 1 point on a share nine times in ten, but another choice of orbitals often changes a share by 10 to 60% of itself, and typically moves a centre by 0.1 eV, or by 0.3 for an early metal's d and 0.7 for a metal's p."}, "notes": ["Our DFT code projects the states on free atoms' orbitals, made orthogonal by Löwdin's method, and our own script averages over energy, so counts and shares are approximate.", "A shell's centre is the mean energy of the middle 80% of its filled states, over all its element's atoms, and its marks are the means around their 10% and 90% points. Its count includes its share of the bonds, so a formally empty shell has one too.", "Energies are from the Fermi level, and states are counted down to −12 eV. A shell may have gaps between its marks, so its centre is a mean and needn't be a level. Weight in a distant band can pull a mark far out, and the centre too.", "Densities of states are of both spins, and are converged to about 5%, except beside narrow peaks and in dips. Those at the Fermi level are averaged over about 0.1 eV, so beside a steep edge they take in its tail.", "The rest of the states lies in shells that aren't named, such as most elements' outer s, or in no orbital, as between the atoms. Most metals' empty p shells aren't projected on, so their neighbours' counts and shares take in part of that weight.", "These states are calculated without spin–orbit coupling, which would split Ir 5d.", "The remaining notes are on the crystal's structure and ground state.", "r²SCAN can give a metal moments that are too large, or that the real one lacks, and can choose the wrong order."], "structure": {"cell": {"a": 4.375, "b": 5.063, "c": 8.383, "beta": 100.18}, "sites": [["Ni", "2e", 0, 0.1303, 0.25], ["Ni", "2f", 0.5, 0.8803, 0.25], ["Ni", "4g", 0.2497, 0.118, 0.9969], ["Ir", "2e", 0, 0.6359, 0.25], ["Cu", "2f", 0.5, 0.3676, 0.25], ["Cu", "4g", 0.2542, 0.3728, 0.4996]], "relaxed_in": "r²SCAN", "starting_structure": "a calculated one from the Alexandria database"}, "values": {"filled_shells": {"Ni 3d": {"electrons_per_atom": 8.8, "centre_eV": -2.0, "lower_mark_eV": -4.1, "upper_mark_eV": -0.6}, "Ir 5d": {"electrons_per_atom": 8.2, "centre_eV": -3.31, "lower_mark_eV": -5.5, "upper_mark_eV": -0.5}, "Cu 3d": {"electrons_per_atom": 9.7, "centre_eV": -3.05, "lower_mark_eV": -4.7, "upper_mark_eV": -1.4}}, "states_at_the_fermi_level_per_eV_per_atom": 0.83, "mean_states_per_eV_per_atom_in_ranges_from_the_fermi_level": {"−1.5 to 0 eV": 1.65, "−0.3 to 0 eV": 0.96, "0 to 0.3 eV": 0.81, "0 to 1.5 eV": 0.52}, "shares_at_the_fermi_level_percent": {"Ni 3d": 65, "Ir 5d": 15, "Cu 3d": 10, "the rest": 11}, "states_at_the_fermi_level_per_eV_per_atom_of_its_element": {"Ni 3d": 1.08, "Ir 5d": 1.0, "Cu 3d": 0.21}}, "ground_state": {"method": "r²SCAN", "program": "our DFT code", "energy_above_hull_meV_per_atom": 69, "magnetic_order": "ferromagnetic"}, "notes_on_the_results": {"notes": ["Within 1.5 eV of the Fermi level the density of states, per eV and atom and averaged over about 0.1 eV, is highest (2.23) at the lower end of that range. Within 1.5 eV of the Fermi level it is lowest (0.26) at the upper end of that range."]}, "run_times": {"this_property": ["Our DFT code, r²SCAN single point with density of states (16 atoms, 280 k-points, 1,560-point k-mesh for the density of states, spin-polarised): 5.7 min on 16 vCPUs (Intel Xeon)."]}}